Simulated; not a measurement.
{"formula": "Ru2TiGe", "space_group": "Fm-3m", "property": "relaxed structure and ground state", "method": {"name": "r²SCAN-L", "program": "VASP 6.6.1", "in_general": "The crystal is relaxed with density functional theory in VASP, a plane-wave PAW code, using r²SCAN-L, a meta-GGA functional that takes the density's Laplacian in place of the orbitals' kinetic energy, with spin. DFT starts from a learned potential's guess (PET-MAD or PET-OMat) where that lies near the starting structure, and from the starting structure too where the guess goes far. A few collinear magnetic orders are tried wherever a moment survives, and the relaxation keeps the starting symmetry unless such an order lowers it. All this is at 0 K, for perfectly ordered crystals, without zero-point energy, spin–orbit coupling, a Hubbard U or long-range dispersion forces. VASP gives the energies, forces and stresses, and our own optimiser moves the atoms and the cell, with the stress corrected for the finite cutoff. With moments it converges badly in VASP at these settings. In our tests on 16 small magnets a tenth of its runs failed, and only four crystals had a result after four or more hours on 16 CPUs. Four elements that it doesn't take here converged in it to energies that seem too low by over 0.1 eV per atom, and a compound could do the same.", "caveats": ["In our tests this functional took one or more elements, which it isn't run on, to energies that seem too low by over 0.1 eV per atom. A compound could do the same."]}, "values": {"volume_Å3_per_atom": 13.95, "density_g_per_cm3": 9.6, "formation_energy_eV_per_atom": -0.682, "band_gap_eV": 0.0, "magnetic_order": "none"}, "structure": {"cell": {"a": 6.065}, "sites": [["Ru", "8c", 0.25, 0.25, 0.25], ["Ti", "4a", 0, 0, 0], ["Ge", "4b", 0.5, 0.5, 0.5]], "relaxed_in": "r²SCAN-L", "starting_structure": "a calculated one from the Materials Cloud three-dimensional crystals database, as copied in the data set Massive Atomic Diversity", "before_relaxation": {"space_group": "Fm-3m", "cell": {"a": 6.007}, "sites": [["Ru", "8c", 0.25, 0.25, 0.25], ["Ti", "4a", 0, 0, 0], ["Ge", "4b", 0.5, 0.5, 0.5]]}}, "notes_on_the_results": {"notes": ["Relaxed Ru₂TiGe: space group Fm-3m, 4 atoms in the primitive cell, 13.95 Å³ per atom, 9.60 g/cm³", "Neighbours: Ru has 4 Ge at 2.63 Å, 4 Ti at 2.63 Å and 6 Ru at 3.03 Å. Ti has 8 Ru at 2.63 Å and 6 Ge at 3.03 Å. Ge has 8 Ru at 2.63 Å and 6 Ti at 3.03 Å.", "Formation energy: −0.682 eV per atom, from hcp Ru (space group P6_3/mmc), hcp Ti (space group P6_3/mmc) and Ge (space group Fd-3m).", "Magnetism: no moments. No lower state came from starting with parallel spins.", "Band gap (r²SCAN-L): none, or under 0.05 eV, as the valence and conduction bands touch or nearly do. The density of states at the Fermi level, averaged over about 0.1 eV, is under 0.02 per eV per atom."]}, "run_times": {"this_calculation": ["VASP, r²SCAN-L single point, 4 runs (4 atoms): from 63 s (432 k-points, light settings) to 78 s (8×8×8 k-mesh) on 4 vCPUs (AMD EPYC), summing to 4.8 min.", "The learned potential PET-OMat, finite-difference Hessian to precondition DFT's relaxation, 3 runs (4 atoms): 10 to 12 s each on 4 vCPUs (AMD EPYC), summing to 33 s.", "VASP, r²SCAN-L relaxation, 2 runs (4 atoms, 3 steps): 3.5 min (6×6×6 k-mesh) and 4.1 min (7×7×7 k-mesh) on 4 vCPUs (AMD EPYC).", "VASP, r²SCAN-L relaxation (4 atoms, 2,000 k-points, 3 steps): 2.2 min on 16 vCPUs (AMD EPYC).", "VASP, r²SCAN-L single point with band energies (4 atoms, 9×9×9 k-mesh, bands at 317 k-points): 7.7 min on 4 vCPUs (AMD EPYC).", "Together these used 2.0 vCPU-hours."]}}